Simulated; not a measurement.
{"material": "Cr(110) on HfC(001) (rock salt structure)", "family": "metal films on conducting carbides and nitrides", "design": {"metal": "Cr(110)", "substrate": "HfC(001)"}, "interface": "Cr(110) on HfC(001) (rock salt structure)", "metal_structure": "bcc", "model": "A clean film on a clean face, at 0 K. It is strained to a common cell with at least six of its atoms to a layer, and never to a smaller one or a multiple of that, even where the two lattices match, so it usually meets the face at many different sites. The work of adhesion is the work to part them, or twice the metal's surface energy if that is less. The contact angle follows from it by the Young–Dupré equation.", "method": "r²SCAN+rVV10 with PAW at 450 eV, in our DFT code. The learned potential PET-MAD searched for the face's reconstruction and the film's placing, and DFT relaxed the lowest that it found, with the ceramic's lower half held and the film's outer layers rigid. There is no dipole correction. Each material's crystal and surface energy, and an insulator's band edges, were calculated once beforehand, and aren't among this design's timed runs.", "check_against_measurements": {"summary": "The work of adhesion was compared with published wetting, mostly read at second hand (Samsonov 1980, Xiao 1996, Nicholas 1998, Frage 2002, and others). Nearly all is of liquid drops, whose works were divided by 0.78, the median ratio of the liquids' measured tensions to the calculated surface energies. Only six pairs on these crystals were scored, too few for a verdict. Changes between Ag, Cu, Co and Ni on TiN were 0.89 J/m² off, against 1.68 for predicting none. The one change of substrate was 2.7 J/m² off, against a single doubtful angle for Co on ZrN, so the least change is supported only for a change of metal. On TiN and TiC, Ag, Cu, Co and Sn came out 0.5 to 1.2 J/m² too high. Pairs that reacted in the laboratory or were disputed were left out, though some are allowed here, such as Co on TiC. The angle was not scored, and the height is unchecked. Those six are all on the rock salt structure. Two that were found later, Cu on Mo₂C and Ag on Ti₂SnC, were missed by 0.1 and 0.2 J/m². The second was calculated to wet fully, so its value is just twice silver's surface energy. The other structures are unchecked, as are films of Sb, Bi and compounds.", "properties": {"work of adhesion": {"bar": "missed, with an error in a change of 1.30 J/m² where at most 0.45 was allowed, on 4 independent changes where 8 were needed", "least_change_taken_as_resolved": "1.5 J/m²"}}}, "warnings": ["This method makes chromium far too magnetic, with 2.4 to 2.8 μB inside test films and a lattice constant of 2.945 Å in our DFT code, and 2.7 μB and 2.950 Å for the crystal in VASP, against a measured 0.62 μB and 2.884 Å (as quoted by Harris-Lee et al. 2021, arXiv:2103.02532). Held nonmagnetic, in cells of other strains, its surface energy was a quarter higher, and its work to part about 0.1 J/m² higher on three oxides and 1.0 higher on one nitride. So its values needn't be real chromium's.", "The pair was screened for reactions by a potential with no spin, which can miss this metal's."], "work_of_adhesion_J_per_m2": 3.07, "work_to_part_J_per_m2": 3.07, "work_to_part_before_sides_relax_J_per_m2": 3.84, "work_to_part_by_PET_MAD_J_per_m2": 3.65, "given_back_as_sides_relax_J_per_m2": {"film": 0.11, "ceramic": 0.66}, "contact_angle_degrees": 91, "metal_surface_energy_J_per_m2": 3.13, "ceramic_surface_energy_mean_of_both_faces_J_per_m2": 2.18, "first_layer_above_highest_ceramic_atom_angstrom": 1.74, "first_layer_to_nearest_ceramic_atom": {"Cr–C": {"least_angstrom": 2.25, "mean_angstrom": 2.36, "film_atoms": 16, "film_atoms_near_the_least": 16, "near_means_within_angstrom": 0.35}, "Cr–Hf": {"least_angstrom": 2.7, "mean_angstrom": 2.75, "film_atoms": 16, "film_atoms_near_the_least": 16, "near_means_within_angstrom": 0.35}}, "in_the_top_angstrom_of_a_cell_of_the_bare_face": "1 C and 1 Hf", "area_angstrom2": 96.5, "film_principal_strains": [0.0212, -0.0372], "angle_as_laid_between_film_shortest_in_plane_bond_and_face_shortest_repeat_degrees": 24.4, "k_mesh": [4, 2, 1], "structure_relaxed_by_PET_MAD": {"cell_angstrom": [[3.274, 6.548, 0.0], [-13.096, 3.274, 0.0], [0.0, 0.0, 26.088]], "elements": ["C", "C", "C", "C", "C", "C", "C", "C", "C", "Hf", "Hf", "Hf", "Hf", "Hf", "Hf", "Hf", "Hf", "Hf", "C", "C", "C", "C", "C", "C", "C", "C", "C", "Hf", "Hf", "Hf", "Hf", "Hf", "Hf", "Hf", "Hf", "Hf", "C", "C", "C", "C", "C", "C", "C", "C", "C", "Hf", "Hf", "Hf", "Hf", "Hf", "Hf", "Hf", "Hf", "Hf", "C", "C", "C", "C", "C", "C", "C", "C", "C", "Hf", "Hf", "Hf", "Hf", "Hf", "Hf", "Hf", "Hf", "Hf", "Cr", "Cr", "Cr", "Cr", "Cr", "Cr", "Cr", "Cr", "Cr", "Cr", "Cr", "Cr", "Cr", "Cr", "Cr", "Cr", "Cr", "Cr", "Cr", "Cr", "Cr", "Cr", "Cr", "Cr", "Cr", "Cr", "Cr", "Cr", "Cr", "Cr", "Cr", "Cr", "Cr", "Cr", "Cr", "Cr", "Cr", "Cr", "Cr", "Cr", "Cr", "Cr", "Cr", "Cr", "Cr", "Cr", "Cr", "Cr", "Cr", "Cr", "Cr", "Cr", "Cr", "Cr", "Cr", "Cr", "Cr", "Cr", "Cr", "Cr", "Cr", "Cr", "Cr", "Cr"], "positions_angstrom": [[-8.185, 4.911, 5.5], [-8.185, 8.185, 5.5], [-4.911, 4.911, 5.5], [-4.911, 8.185, 5.5], [-1.637, 4.911, 5.5], [-4.911, 1.636, 5.5], [-11.459, 4.911, 5.5], [1.637, 4.911, 5.5], [-1.637, 1.636, 5.5], [-9.822, 3.274, 5.581], [-9.822, 6.548, 5.581], [-6.548, 3.274, 5.581], [-6.548, 6.548, 5.581], [-3.274, 3.274, 5.581], [-3.274, 6.548, 5.581], [0.0, 0.0, 5.581], [0.0, 3.274, 5.581], [0.0, 6.548, 5.581], [-9.822, 3.274, 7.819], [-9.822, 6.548, 7.819], [-6.548, 3.274, 7.819], [-6.548, 6.548, 7.819], [-3.274, 3.274, 7.819], [-3.274, 6.548, 7.819], [0.0, 0.0, 7.819], [-0.0, 3.274, 7.819], [-0.0, 6.548, 7.819], [-8.185, 4.911, 7.819], [-8.185, 8.185, 7.819], [-4.911, 4.911, 7.819], [-4.911, 8.185, 7.819], [-1.637, 4.911, 7.819], [-4.911, 1.637, 7.819], [-11.459, 4.911, 7.819], [1.637, 4.911, 7.819], [-1.637, 1.637, 7.819], [-8.2, 4.913, 10.133], [-8.182, 8.183, 10.144], [-4.901, 4.905, 10.14], [-4.921, 8.192, 10.138], [-1.639, 4.912, 10.145], [-4.895, 1.636, 10.13], [-11.443, 4.905, 10.127], [1.637, 4.911, 10.149], [-1.654, 1.642, 10.128], [-9.82, 3.277, 10.031], [-9.824, 6.546, 10.059], [-6.546, 3.278, 10.101], [-6.547, 6.56, 10.095], [-3.275, 3.276, 10.032], [-3.272, 6.542, 10.098], [-0.001, -0.007, 10.1], [0.003, 3.286, 10.1], [0.003, 6.555, 10.055], [-9.823, 3.297, 13.113], [-9.779, 6.514, 12.96], [-6.545, 3.275, 12.631], [-6.572, 6.557, 12.733], [-3.266, 3.25, 13.11], [-3.245, 6.549, 12.701], [0.005, 0.014, 12.632], [-0.001, 3.26, 12.633], [-0.038, 6.584, 12.979], [-8.129, 4.944, 12.329], [-8.206, 8.176, 12.354], [-4.93, 4.926, 12.345], [-4.878, 8.178, 12.34], [-1.614, 4.925, 12.356], [-4.959, 1.607, 12.325], [-11.506, 4.886, 12.316], [1.643, 4.91, 12.366], [-1.582, 1.668, 12.317], [-10.292, 7.565, 14.713], [-10.722, 10.329, 14.603], [-14.824, 9.75, 14.561], [-11.204, 13.272, 14.561], [-15.201, 12.773, 14.55], [-19.373, 11.797, 14.672], [-15.715, 15.617, 14.668], [-6.646, 11.386, 14.573], [-8.103, 6.61, 14.561], [-8.446, 9.638, 14.558], [-12.631, 8.784, 14.712], [-8.936, 12.574, 14.607], [-13.002, 11.513, 14.572], [-17.03, 10.551, 14.661], [-13.374, 14.367, 14.686], [-17.55, 13.406, 14.552], [-8.286, 8.083, 16.559], [-8.692, 10.954, 16.532], [-12.796, 10.106, 16.576], [-9.139, 13.79, 16.556], [-13.206, 12.993, 16.58], [-17.272, 12.163, 16.529], [-16.866, 9.319, 16.563], [-17.723, 15.009, 16.535], [-6.856, 12.795, 16.575], [-10.512, 9.11, 16.555], [-14.639, 8.272, 16.56], [-10.962, 11.946, 16.532], [-15.027, 11.166, 16.534], [-19.154, 10.308, 16.562], [-15.479, 14.009, 16.53], [-6.448, 9.907, 16.58], [-10.34, 7.664, 18.506], [-10.749, 10.528, 18.506], [-14.842, 9.71, 18.506], [-11.159, 13.393, 18.506], [-15.251, 12.575, 18.506], [-19.344, 11.756, 18.506], [-15.66, 15.44, 18.506], [-6.657, 11.347, 18.506], [-8.089, 6.64, 18.506], [-8.498, 9.505, 18.506], [-12.591, 8.687, 18.506], [-8.908, 12.37, 18.506], [-13.0, 11.552, 18.506], [-17.093, 10.733, 18.506], [-13.41, 14.416, 18.506], [-17.502, 13.598, 18.506], [-8.294, 8.073, 20.588], [-8.703, 10.938, 20.588], [-12.796, 10.119, 20.588], [-9.112, 13.802, 20.588], [-13.205, 12.984, 20.588], [-17.298, 12.166, 20.588], [-16.888, 9.301, 20.588], [-17.707, 15.03, 20.588], [-6.861, 12.779, 20.588], [-10.545, 9.096, 20.588], [-14.637, 8.278, 20.588], [-10.954, 11.961, 20.588], [-15.047, 11.142, 20.588], [-19.139, 10.324, 20.588], [-15.456, 14.007, 20.588], [-6.452, 9.914, 20.588]]}, "structure_relaxed_by_DFT": {"cell_angstrom": [[3.274, 6.548, 0.0], [-13.096, 3.274, 0.0], [0.0, 0.0, 26.088]], "elements": ["C", "C", "C", "C", "C", "C", "C", "C", "C", "Hf", "Hf", "Hf", "Hf", "Hf", "Hf", "Hf", "Hf", "Hf", "C", "C", "C", "C", "C", "C", "C", "C", "C", "Hf", "Hf", "Hf", "Hf", "Hf", "Hf", "Hf", "Hf", "Hf", "C", "C", "C", "C", "C", "C", "C", "C", "C", "Hf", "Hf", "Hf", "Hf", "Hf", "Hf", "Hf", "Hf", "Hf", "C", "C", "C", "C", "C", "C", "C", "C", "C", "Hf", "Hf", "Hf", "Hf", "Hf", "Hf", "Hf", "Hf", "Hf", "Cr", "Cr", "Cr", "Cr", "Cr", "Cr", "Cr", "Cr", "Cr", "Cr", "Cr", "Cr", "Cr", "Cr", "Cr", "Cr", "Cr", "Cr", "Cr", "Cr", "Cr", "Cr", "Cr", "Cr", "Cr", "Cr", "Cr", "Cr", "Cr", "Cr", "Cr", "Cr", "Cr", "Cr", "Cr", "Cr", "Cr", "Cr", "Cr", "Cr", "Cr", "Cr", "Cr", "Cr", "Cr", "Cr", "Cr", "Cr", "Cr", "Cr", "Cr", "Cr", "Cr", "Cr", "Cr", "Cr", "Cr", "Cr", "Cr", "Cr", "Cr", "Cr", "Cr", "Cr"], "positions_angstrom": [[-8.185, 4.911, 5.5], [-8.185, 8.185, 5.5], [-4.911, 4.911, 5.5], [-4.911, 8.185, 5.5], [-1.637, 4.911, 5.5], [-4.911, 1.636, 5.5], [-11.459, 4.911, 5.5], [1.637, 4.911, 5.5], [-1.637, 1.636, 5.5], [-9.822, 3.274, 5.581], [-9.822, 6.548, 5.581], [-6.548, 3.274, 5.581], [-6.548, 6.548, 5.581], [-3.274, 3.274, 5.581], [-3.274, 6.548, 5.581], [0.0, 0.0, 5.581], [0.0, 3.274, 5.581], [0.0, 6.548, 5.581], [-9.822, 3.274, 7.819], [-9.822, 6.548, 7.819], [-6.548, 3.274, 7.819], [-6.548, 6.548, 7.819], [-3.274, 3.274, 7.819], [-3.274, 6.548, 7.819], [0.0, 0.0, 7.819], [0.0, 3.274, 7.819], [0.0, 6.548, 7.819], [-8.185, 4.911, 7.819], [-8.185, 8.185, 7.819], [-4.911, 4.911, 7.819], [-4.911, 8.185, 7.819], [-1.637, 4.911, 7.819], [-4.911, 1.637, 7.819], [-11.459, 4.911, 7.819], [1.637, 4.911, 7.819], [-1.637, 1.637, 7.819], [-8.194, 4.905, 10.126], [-8.179, 8.19, 10.126], [-4.904, 4.904, 10.135], [-4.919, 8.192, 10.135], [-1.642, 4.906, 10.126], [-4.902, 1.642, 10.127], [-11.451, 4.909, 10.131], [1.637, 4.911, 10.136], [-1.645, 1.638, 10.131], [-9.822, 3.276, 10.05], [-9.824, 6.546, 10.087], [-6.549, 3.274, 10.089], [-6.546, 6.553, 10.093], [-3.274, 3.272, 10.053], [-3.276, 6.543, 10.093], [0.001, -0.006, 10.094], [-0.001, 3.28, 10.094], [0.002, 6.55, 10.085], [-9.866, 3.28, 12.946], [-9.767, 6.561, 12.696], [-6.548, 3.274, 12.657], [-6.563, 6.524, 12.597], [-3.223, 3.268, 12.934], [-3.26, 6.573, 12.599], [0.005, 0.015, 12.618], [-0.004, 3.259, 12.616], [-0.058, 6.54, 12.716], [-8.151, 4.951, 12.319], [-8.195, 8.169, 12.327], [-4.913, 4.912, 12.341], [-4.909, 8.184, 12.34], [-1.628, 4.926, 12.327], [-4.946, 1.599, 12.319], [-11.481, 4.898, 12.326], [1.638, 4.912, 12.349], [-1.612, 1.653, 12.325], [-10.269, 7.605, 14.729], [-10.684, 10.412, 14.697], [-14.823, 9.747, 14.632], [-11.209, 13.308, 14.62], [-15.254, 12.717, 14.651], [-19.381, 11.785, 14.746], [-15.733, 15.54, 14.722], [-6.633, 11.345, 14.694], [-8.106, 6.615, 14.635], [-8.446, 9.602, 14.621], [-12.659, 8.751, 14.73], [-8.972, 12.494, 14.699], [-13.022, 11.56, 14.685], [-17.021, 10.638, 14.721], [-13.371, 14.393, 14.745], [-17.508, 13.463, 14.646], [-8.289, 8.079, 16.762], [-8.696, 10.949, 16.76], [-12.795, 10.121, 16.772], [-9.125, 13.809, 16.768], [-13.207, 12.986, 16.772], [-17.288, 12.162, 16.766], [-16.882, 9.307, 16.779], [-17.718, 15.029, 16.76], [-6.861, 12.786, 16.773], [-10.531, 9.098, 16.768], [-14.642, 8.279, 16.761], [-10.962, 11.957, 16.759], [-15.035, 11.151, 16.759], [-19.145, 10.325, 16.78], [-15.466, 14.018, 16.766], [-6.45, 9.92, 16.774], [-10.34, 7.668, 18.855], [-10.749, 10.532, 18.855], [-14.842, 9.714, 18.855], [-11.158, 13.397, 18.855], [-15.251, 12.579, 18.855], [-19.344, 11.76, 18.855], [-15.66, 15.444, 18.855], [-6.657, 11.351, 18.855], [-8.089, 6.644, 18.855], [-8.498, 9.509, 18.855], [-12.591, 8.691, 18.855], [-8.908, 12.374, 18.855], [-13.0, 11.556, 18.855], [-17.093, 10.737, 18.855], [-13.409, 14.42, 18.855], [-17.502, 13.602, 18.855], [-8.294, 8.077, 20.937], [-8.703, 10.942, 20.937], [-12.796, 10.123, 20.937], [-9.112, 13.806, 20.937], [-13.205, 12.988, 20.937], [-17.297, 12.17, 20.937], [-16.888, 9.305, 20.937], [-17.707, 15.034, 20.937], [-6.861, 12.783, 20.937], [-10.544, 9.1, 20.937], [-14.637, 8.282, 20.937], [-10.954, 11.965, 20.937], [-15.046, 11.146, 20.937], [-19.139, 10.328, 20.937], [-15.456, 14.011, 20.937], [-6.452, 9.918, 20.937]]}, "notes_on_the_results": {"warnings": ["The ceramic's top, from which the height is taken, is at its highest C, and 0.51 Å above the bare face's. Of the atoms in its outer 1 Å, 9 of 9 C have risen by 0.16 to 0.51 Å. The rest have kept their heights within 0.1 Å."]}, "run_times": ["search of a film's placings with PET-MAD (136 atoms): 79 s on 16 vCPUs (AMD EPYC).", "r²SCAN+rVV10 relaxation of a slab in our DFT code (136 atoms): 1,586 s on 60 vCPUs (AMD EPYC).", "r²SCAN+rVV10 relaxation of a slab in our DFT code, 5 runs (64 to 72 atoms): 70 to 480 s each on 16 vCPUs (AMD EPYC)."]}